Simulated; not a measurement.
{"formula": "CoNi2CuN", "space_group": "P4/mmm", "property": "optical response and colour of a metal", "method": {"name": "r²SCAN", "program": "dft", "known_error": "In our tests on 21 metals, its reflectance near 633 nm missed the measured one by 4 percentage points in the median, but by 19 to 28 in copper, TiN and AuAl₂, and in an earlier test by 38 in VN."}, "notes": ["The spectrum is that of independent particles, without local fields or spin–orbit coupling. The free electrons' damping isn't calculated, but taken as 0.1 eV. The transitions between bands are smeared by 0.1 eV, and their lifetimes, which would smooth peaks and dips, are left out.", "A reflectance is a flat surface's at normal incidence, and the colour is that of its mirror reflection in daylight. They and ε are means over polarisations. The film is free-standing and has that mean ε, and the sunlight is AM1.5G. The sphere is far smaller than the wavelength, and a value for a range is a mean over photon energy. The dip is the lowest clear local minimum from 390 to 750 nm, and its place is only rough.", "r²SCAN puts the filled d bands of Cu too high, so any transitions from them begin too low, in a true metal by some tenths of an eV. These are the figures of the magnetic order that is given, and can change much with that order. The plasma energy and colour can be far off if the moments are false.", "The lowest plasmon is taken as the first energy at which ε₁ rises through zero with an ε₂ under 2, or under 5 if that zero is sharp. The strongest peak of energy loss can lie far higher. Over 8 eV ε₁ often grazes zero, so the plasmon can be many eV wide, and another zero could have counted. Its energy hasn't been tested against measurement.", "The remaining notes are on the crystal's structure and ground state.", "r²SCAN can give a metal moments that are too large, or that the real one lacks, and can choose the wrong order."], "structure": {"cell": {"a": 3.722, "c": 3.699}, "sites": [["Co", "1a", 0, 0, 0], ["Ni", "2e", 0, 0.5, 0.5], ["Cu", "1c", 0.5, 0.5, 0], ["N", "1b", 0, 0, 0.5]], "relaxed_in": "r²SCAN", "starting_structure": "a calculated one from the Alexandria database"}, "values": {"unscreened_plasma_energy_of_free_electrons_eV": 3.21, "least_unscreened_plasma_energy_over_polarisations_eV": 2.97, "polarisation_of_plasmon_and_onset": "across c", "lowest_plasmon_eV": 12.21, "interband_onset_eV": null, "reflectance_percent": {"450 nm": 33, "550 nm": 44, "633 nm": 48, "650 nm": 49}, "permittivity_at_633_nm": {"ε1": -1.3, "ε2": 13}, "dip_in_reflectance": {"wavelength_nm": 440, "reflectance_percent": 33}, "interband_ε2": {"0.5 eV": 57, "0.75 eV": 46, "1 eV": 34, "1.25 eV": 24, "1.5 eV": 18, "2 eV": 12, "3 eV": 8.7, "5 eV": 9.5}, "plasmonic_quality_−ε1/ε2_at_633_nm": 0.1, "colour_CIELAB": {"L*": 71, "a*": 2, "b*": 11, "C*": 12}, "sunlight_absorbed_by_an_opaque_piece_percent": 48, "daylight_through_a_10_nm_film_percent": 39, "width_of_hyperbolic_range_eV": 0.0, "absorption_of_a_small_sphere_in_water_um2_per_um3": {"400 to 700 nm": 20, "700 to 1350 nm": 6.9}, "mean_interband_ε2_from_800_to_2500_nm": 35}, "ground_state": {"method": "r²SCAN", "program": "dft", "energy_above_hull_meV_per_atom": 26, "magnetic_order": "ferromagnetic"}, "notes_on_the_results": {"notes": ["The free electrons' plasma energy is 3.21 eV (3.3 across c and 3.0 along c). The plasmon is given for light polarised across c, where the crystal conducts best. That polarisation's ε₁ first rises through zero at 2.38 eV, but with an ε₂ of 9.1 that is too damped to count as a plasmon. The lowest zero that is sharp, or has little loss, is the plasmon at 12.21 eV.", "Up to 8 eV, the mean ε₂ of the transitions between bands has a local peak of 12 at 4.1 eV. For light polarised across c, the ε₂ of the transitions between bands is already over 1 at 0.3 eV, the lowest energy that is looked at, so no onset is given. A clear window, in which it stays under 1 just above the plasmon, is looked for only where the plasmon lies under 5 eV.", "Between 0.5 and 5 eV, a small sphere of it in water absorbs with its most prominent peak at 2.40 eV, where its cross-section for each volume is 24 μm² per μm³ and ε is 0.19 + 8.9i for the polarisation that absorbs most. By 5 eV that cross-section has risen further, to 52. The sphere's plasmon needs ε₁ near −3.5 and a small ε₂.", "From 0.35 eV to 0.81 eV, ε₁ is negative for one polarisation and positive for another, and that is the widest of several such stretches. But to count as hyperbolic it has to be larger in size than ε₂ in both, and no such range is 0.05 eV wide. Within that stretch it comes nearest at 0.60 eV, where ε is −23 + 55i across c and 29 + 67i along c."]}, "run_times": {"this_property": ["r²SCAN single point with independent-particle optics (5 atoms, 1,936 k-points, 968-point k-mesh for the optics, 74 bands, k·p interpolation between the k-points, spin-polarised): 93 s on 4 vCPUs (AMD EPYC)."]}}